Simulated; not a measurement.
{"material": "amorphous Si₆₆H₃₄ at 2.067 g/cm³", "nominal_atomic_percent": {"H": 34.0, "Si": 66.0}, "how_its_cells_were_made": "Learned potentials (NEPs) cooled 6 melts of about 130 atoms (starting temperature 1900 to 2200 K) at 4.2 to 71 K/ps, at the stated density. Of several coolings of each, the amorphous one of lowest energy was annealed by the learned potential PET-MAD. The amorphous ones were 6 from NEP89. VASP, in r²SCAN+rVV10 without spin, then relaxed each glass's atoms at 0 K. Springs hindered gas molecules from forming while it was hot. The density is an input. So fast a quench leaves far more dangling bonds than a real film has, and the composition may really crystallise or unmix.", "cell": "Number 5 of 6. One cell's values scatter about the glass's.", "atoms_in_the_cell": {"H": 44, "Si": 85}, "structure": {"method": "A learned potential's quench, last relaxed in r²SCAN+rVV10 by our DFT code.", "cubic_cell_side_angstrom": 12.501, "positions_angstrom": {"H": [[7.15, 11.36, 6.47], [6.82, 8.94, 6.37], [4.89, 4.87, 7.21], [0.61, 5.7, 7.0], [6.85, 9.54, 8.95], [12.14, 8.32, 10.27], [4.73, 8.08, 5.77], [2.68, 6.88, 7.31], [10.14, 6.29, 10.08], [3.5, 5.36, 0.65], [4.16, 7.77, 2.34], [3.04, 9.36, 7.92], [5.89, 6.91, 7.23], [12.05, 10.05, 8.85], [6.85, 1.87, 7.43], [3.05, 9.89, 2.27], [3.85, 9.12, 11.93], [2.27, 4.83, 8.4], [2.79, 7.16, 0.51], [8.45, 10.47, 7.63], [3.4, 6.34, 10.21], [5.38, 6.41, 3.72], [1.64, 9.54, 9.51], [5.49, 6.62, 0.93], [5.94, 10.52, 10.22], [5.67, 9.21, 3.13], [4.64, 0.73, 10.03], [6.82, 7.25, 2.4], [7.39, 5.57, 5.83], [4.42, 8.53, 10.15], [1.09, 5.49, 10.78], [3.4, 0.43, 7.62], [3.11, 11.32, 4.1], [2.68, 4.38, 10.49], [6.17, 3.51, 8.6], [3.18, 11.4, 9.06], [5.15, 10.37, 5.13], [0.61, 2.75, 11.3], [11.77, 6.22, 8.54], [5.28, 9.13, 0.45], [4.57, 3.02, 10.1], [5.15, 0.68, 6.45], [2.68, 2.5, 8.72], [6.14, 0.02, 8.71]], "Si": [[9.02, 2.85, 6.54], [6.66, 9.68, 0.42], [8.94, 11.74, 8.25], [7.67, 12.05, 5.26], [3.03, 10.34, 12.02], [6.94, 2.14, 11.98], [11.03, 11.35, 11.19], [3.38, 3.17, 10.96], [11.1, 4.55, 2.68], [6.09, 6.49, 12.08], [8.37, 6.46, 5.14], [7.82, 8.09, 11.73], [4.43, 1.31, 3.48], [8.21, 8.62, 5.94], [1.6, 1.64, 11.19], [3.69, 3.88, 0.67], [6.69, 11.26, 11.27], [2.3, 12.38, 6.78], [1.83, 2.97, 1.73], [5.68, 12.29, 2.18], [7.06, 4.55, 9.18], [0.24, 0.55, 7.8], [3.29, 8.69, 3.13], [2.48, 10.01, 6.71], [10.99, 0.94, 3.65], [11.07, 3.75, 6.08], [4.1, 9.31, 5.21], [12.14, 2.79, 8.03], [8.12, 6.74, 2.88], [6.97, 4.41, 11.51], [8.5, 1.51, 10.3], [0.46, 12.43, 10.07], [0.44, 12.02, 3.81], [6.29, 6.66, 8.64], [1.11, 7.66, 3.08], [10.49, 2.75, 9.87], [0.55, 11.62, 1.54], [9.49, 8.4, 7.92], [6.68, 10.2, 2.66], [9.11, 4.44, 12.37], [11.38, 9.7, 7.57], [7.33, 0.87, 8.41], [8.47, 10.2, 4.15], [9.88, 1.06, 1.49], [9.63, 0.73, 5.6], [10.52, 6.04, 11.5], [12.37, 3.89, 0.83], [1.97, 0.82, 0.84], [10.64, 2.68, 12.31], [10.62, 5.99, 5.62], [11.53, 6.65, 3.55], [2.59, 0.2, 4.48], [4.92, 3.49, 2.6], [10.89, 11.92, 7.04], [0.52, 8.83, 6.18], [4.44, 5.31, 4.05], [7.22, 3.19, 2.97], [0.26, 5.73, 11.99], [7.69, 8.39, 9.38], [10.82, 11.54, 1.03], [10.41, 6.27, 7.91], [1.63, 3.55, 3.97], [2.16, 10.84, 9.98], [11.92, 2.99, 4.15], [7.51, 1.29, 1.62], [10.45, 10.07, 2.94], [8.8, 4.68, 2.13], [0.99, 9.63, 0.35], [1.53, 6.69, 6.39], [10.01, 7.92, 2.29], [6.99, 3.07, 5.33], [0.04, 9.7, 4.04], [8.87, 11.74, 10.53], [2.86, 2.93, 5.83], [1.34, 7.38, 0.79], [5.3, 0.62, 11.35], [4.01, 12.21, 0.52], [9.23, 4.22, 8.51], [10.02, 8.0, 12.48], [1.88, 3.48, 7.91], [11.7, 9.21, 11.39], [5.91, 1.03, 5.22], [4.69, 7.07, 10.25], [4.94, 4.12, 5.93], [2.16, 5.81, 4.3]]}}, "density": {"method": "It's an input.", "g_per_cm3": 2.07}, "pressure": {"method": "The static pressure at that density, in r²SCAN+rVV10 by our DFT code.", "known_error": "It was within 1.5 GPa of VASP's in 19 films. It depends on the quench, and isn't a prediction of a deposited film's stress.", "gpa": 3.4}, "thermal_conductivity": {"method": "Calculated by the harmonic theory of Allen and Feldman, in r²SCAN+rVV10 without spin, by our plane-wave PAW DFT code. That relaxed the cell's atoms again at its volume, to 0.003 eV/Å, and found its force constants by perturbation theory, at 500 eV and the k-point (¼, ¼, ¼). They were interpolated to 4×4×4 wavevectors, with the long-ranged forces of the Born charges. A mode's diffusivity sums its couplings to the others by the heat flux, and we gave that sum's delta function a Gaussian's standard deviation of 1.1 meV, which is four spacings of the lower half of the modes. The modes have Bose–Einstein statistics, and the structure is frozen at every temperature. Anharmonicity, the long free paths of sound waves, any electrons' heat and a film's interfaces are left out.", "known_error": "It failed its check, and can read far too low. For 17 films of silicon nitride, silicon and carbon at room temperature, it gave a median 0.7 of the measured value, and 0.4 to 1.0 for eight in ten. It told them apart no better than one constant does. Hydrogenated silicon came out at a third of the measured value, and a bulk diamond-like carbon at under a tenth. Three carbon films read 0.8 to 1.5 at room temperature, and 0.4 to 0.9 at 100 K.", "at_300_k_w_per_m_k": 0.537, "along_x_y_and_z_at_300_k_w_per_m_k": [0.496, 0.577, 0.538], "by_temperature_w_per_m_k": {"100 K": 0.331, "150 K": 0.42, "200 K": 0.476, "250 K": 0.512, "300 K": 0.537, "400 K": 0.566, "500 K": 0.582, "600 K": 0.591}}, "dielectric_response": {"method": "Perturbation theory in r²SCAN+rVV10 by our DFT code, on a shifted 2×2×2 mesh, with the ions' part from the harmonic modes at Γ. One soft mode can dominate that part in a cell.", "known_error": "These weren't checked against measurements, and defect levels in a quenched cell's gap can inflate them. In 16 cells the electronic constant was a median 7% above that of a method in VASP, and the static one 11%.", "electronic_dielectric_constant": 12.0, "static_dielectric_constant": 14.3, "mean_born_charges_e": {"H": -0.6, "Si": 0.31}}, "run_times": ["r²SCAN+rVV10 relaxation, perturbation theory with a field and Allen–Feldman sums in our DFT code (129 atoms): 1,860 s on 16 vCPUs (AMD EPYC)."]}